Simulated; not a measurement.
{"formula": "MgHf2Zn2", "space_group": "P4/mbm", "property": "Bader charges", "method": {"name": "r²SCAN, with Bader's analysis of the density", "program": "our DFT code", "known_error": "In our tests on over 100 crystals, our DFT code's and VASP's mean charges of an element differed by 0.01 e in the median, and by about 0.3 e at most, in perchlorates, where our DFT code's match a calculation with all the electrons."}, "notes": ["A Bader charge is not an oxidation state: in a salt it's usually smaller, and in an alloy it also counts how the atoms share the space.", "Our own script averages the atoms' charges, and gives any maximum of the density on a bond between two like atoms of a non-metal or metalloid to those atoms.", "Electrons between the atoms, as in an electride, count as an atom's unless the density has a maximum there.", "The values leave out spin–orbit coupling."], "caution": "The crystal's structure or ground state is in some doubt; see the notes after the results.", "values": {"mean_charges_e": {"Mg": 1.48, "Hf": 0.99, "Zn": -1.73}, "mean_basin_volumes_Å3": {"Mg": 6.7, "Hf": 19.4, "Zn": 23.6}}, "structure": {"cell": {"a": 7.269, "c": 3.505}, "sites": [["Mg", "2a", 0, 0, 0], ["Hf", "4h", 0.1727, 0.6727, 0.5], ["Zn", "4g", 0.375, 0.875, 0]], "relaxed_in": "r²SCAN", "starting_structure": "a calculated one from the Alexandria database"}, "ground_state": {"method": "r²SCAN", "program": "our DFT code", "energy_above_hull_meV_per_atom": 58, "magnetic_order": "none"}, "notes_on_the_results": {"notes": ["The remaining notes are on the crystal's structure and ground state.", "Started from a learned potential's guess instead, DFT relaxes the crystal into another form, with space group P4/mbm and 18.50 Å³ per atom, which is 13 meV per atom lower, and which the energy above the hull doesn't count."]}, "run_times": {"this_property": ["Our DFT code, r²SCAN single point with Bader charges (10 atoms, 450 k-points): 28 s on 4 vCPUs (Intel Xeon)."]}}